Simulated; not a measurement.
{"material": "Im-3m K(110) on P6/mmm TiB₂(10-11)", "family": "joints between two conductors", "design": {"substrate": "TiB2", "film": "K", "fit": 1}, "method": "One abrupt interface between two stoichiometric slabs in vacuum, at 0 K, with the film strained to the substrate. Each crystal was relaxed beforehand in r²SCAN+rVV10 in VASP. The learned potential PET-MAD ranked its faces and endings, and with D3 chose the arrangement, and but for a ferromagnet set the film's thinning and inner displacements and each slab's far face, which DFT holds as they are. r²SCAN+rVV10 in our DFT code (PAW, 480 eV, dipole correction) relaxed up to 6 Å on each side of the interface, and the same atoms of each slab alone, for up to three pairs of endings. The values are those of the pair with the highest work of separation less what its two cuts cost in the potential.", "check_against_measurements": {"summary": "The works were compared with published values for 30 pairs. The 6 pairs of solid elements, whose values rest on estimated surface energies, were 0.27 J/m² off (root mean square), but the 24 of a metal on a carbide, nitride or boride, mostly measured as liquid drops and then raised by 28% (the median by which the solid metals' calculated surface energies exceed their liquids' measured surface tensions), were 1.3 J/m² too high on average, and their differences hardly beat predicting none (1.15 against 1.26 J/m²). The work functions of 41 faces, nearly all of elements, were 0.31 eV off, and 0.11 eV too low on average. Works between other compounds, and the distance, are unchecked. About a fifth of the library was added after this comparison: most of its magnets, ordered alloys and semimetals, every crystal of over 24 atoms, and those with Pr, Nd or a noble gas.", "properties": {"work of separation": {"bar": "missed, with an error in a change of 1.18 J/m², against a bar of 0.45 and 1.44 for predicting no change", "least_change_taken_as_resolved": "1.45 J/m²"}, "contact potential": {"bar": "missed, with an error in a change of 0.41 eV, against a bar of 0.30 and 0.82 for predicting no change", "least_change_taken_as_resolved": "0.45 eV"}}}, "warnings": ["Nothing tests whether the two crystals would react, or whether this interface could be grown. Other faces, endings or oxygen contents can give very different values."], "substrate": {"formula": "TiB2", "space_group": "P6/mmm", "lattice_lengths_A": [3.026, 3.026, 3.219], "face": "(10-11)", "cells_in_the_ending": 1, "outer_planes_before_relaxing": "B, Ti at 0.3 Å, B at 0.7 Å, B at 2.0 Å", "bare_work_function_eV": 4.63}, "film": {"formula": "K", "space_group": "Im-3m", "lattice_lengths_A": [5.304, 5.304, 5.304], "face": "(110)", "cells_in_the_ending": 1, "outer_planes_before_relaxing": "K, K at 3.8 Å", "bare_work_function_eV": 2.47}, "fit": "2 cells of K(110) on 3 of TiB₂(10-11), with [1-11] along [2-1-1-3], in 37.7 Å² and 62 atoms; the film is strained by −1.2% and −4.2% in the plane and +1.3% along its normal", "values": {"work_of_separation_J_per_m2": 1.09, "shortest_distance_across_A": 2.92, "contact_potential_eV": -2.16}, "standard_errors": {}, "definitions": {"work_of_separation_J_per_m2": "The energy to part the interface into two relaxed slabs, with the film still strained.", "shortest_distance_across_A": "The shortest distance between an atom of the substrate and one of the film.", "contact_potential_eV": "The film's work function less the substrate's, on the bare faces that join."}, "search": ["the learned potential PET-MAD, with D3's dispersion, relaxed 32 placings, and has a work of separation of 1.22 J/m² for this one", "TiB₂ ends, before relaxing and in one cell of its face, in B, Ti at 0.3 Å, B at 0.7 Å, B at 2.0 Å"], "other_endings": [], "bonding": "shortest distance across 2.92 Å (K–B, the film's atom first); contacts within 1.17 times their covalent radii and 0.7 Å of both atoms' shortest: K–B 13.3 per nm² at 2.92–3.32 Å, K–Ti 2.7 per nm² at 3.48 Å", "structure": {"cell_A": [[1.513, 4.151, 0.0], [-7.566, 4.151, 0.0], [0.0, 0.0, 38.4]], "symbols": "B Ti B B Ti B B Ti B B Ti B B Ti B B Ti B B Ti B B Ti B B Ti B B Ti B B Ti B B Ti B B Ti B B Ti B B Ti B B Ti B B Ti B B Ti B K K K K K K K K", "substrate_atoms": 54, "positions_from_the_learned_potential_A": [[-4.54, 5.92, 6.83], [-3.03, 4.23, 7.14], [-3.02, 6.54, 7.3], [-4.54, 3.48, 8.78], [-4.54, 5.84, 9.14], [-6.05, 4.04, 9.45], [-3.03, 5.13, 10.82], [-4.54, 3.34, 11.14], [-4.54, 5.69, 11.48], [-4.54, 6.79, 12.84], [-3.03, 4.99, 13.18], [-4.54, 3.2, 13.5], [-4.54, 4.29, 14.87], [-4.54, 6.64, 15.18], [-3.03, 4.85, 15.54], [-3.03, 5.92, 17.03], [-4.53, 4.1, 17.14], [-4.54, 6.56, 17.5], [0.0, 1.77, 6.83], [-6.05, 4.23, 7.14], [-6.05, 6.54, 7.3], [-6.05, 7.63, 8.78], [0.0, 1.69, 9.14], [-0.0, 4.04, 9.45], [-6.05, 5.13, 10.82], [-6.05, 7.49, 11.14], [0.0, 1.54, 11.48], [-0.0, 2.64, 12.84], [-6.05, 4.99, 13.18], [-6.05, 7.35, 13.5], [-0.0, 0.14, 14.88], [-0.0, 2.49, 15.2], [-6.06, 4.86, 15.54], [-6.05, 5.91, 17.04], [-6.05, 8.26, 17.17], [-0.0, 2.38, 17.57], [-3.02, 1.77, 6.83], [0.0, 4.23, 7.14], [-1.51, 2.39, 7.3], [-1.51, 3.48, 8.78], [-3.03, 1.69, 9.14], [-3.03, 4.04, 9.45], [-1.51, 0.98, 10.82], [-1.51, 3.34, 11.14], [-1.51, 5.69, 11.48], [-3.03, 2.64, 12.84], [-1.51, 0.84, 13.18], [-1.51, 3.19, 13.5], [-1.51, 4.29, 14.87], [-3.02, 2.49, 15.18], [0.0, 4.85, 15.55], [-1.52, 1.76, 17.04], [-1.52, 4.11, 17.16], [-3.03, 2.4, 17.51], [-4.35, 3.11, 31.57], [-1.32, 5.19, 27.77], [-4.37, 3.04, 23.95], [-1.95, 1.69, 20.08], [0.19, 3.11, 31.57], [-5.86, 5.19, 27.77], [0.19, 3.17, 24.02], [-5.38, 5.58, 20.06]], "relaxed_positions_A": [[-4.54, 5.92, 6.83], [-3.03, 4.23, 7.14], [-3.02, 6.54, 7.3], [-4.54, 3.48, 8.78], [-4.54, 5.84, 9.14], [-6.05, 4.04, 9.45], [-3.03, 5.13, 10.82], [-4.54, 3.34, 11.14], [-4.54, 5.69, 11.48], [-4.54, 6.79, 12.84], [-3.03, 4.99, 13.18], [-4.54, 3.19, 13.5], [-4.54, 4.29, 14.88], [-4.54, 6.64, 15.19], [-3.03, 4.85, 15.56], [-3.03, 5.93, 17.02], [-4.54, 4.1, 17.16], [-4.54, 6.56, 17.51], [0.0, 1.77, 6.83], [-6.05, 4.23, 7.14], [-6.05, 6.54, 7.3], [-6.05, 7.63, 8.78], [0.0, 1.69, 9.14], [-0.0, 4.04, 9.45], [-6.05, 5.13, 10.82], [-6.05, 7.49, 11.14], [0.0, 1.54, 11.48], [0.0, 2.64, 12.84], [-6.06, 4.99, 13.18], [-6.05, 7.35, 13.51], [-0.0, 0.14, 14.88], [0.0, 2.49, 15.2], [-6.05, 4.85, 15.57], [-6.05, 5.93, 17.04], [-6.06, 8.26, 17.18], [-0.0, 2.39, 17.56], [-3.02, 1.77, 6.83], [0.0, 4.23, 7.14], [-1.51, 2.39, 7.3], [-1.51, 3.48, 8.78], [-3.03, 1.69, 9.14], [-3.03, 4.04, 9.45], [-1.51, 0.98, 10.82], [-1.51, 3.34, 11.14], [-1.51, 5.69, 11.48], [-3.03, 2.64, 12.84], [-1.51, 0.84, 13.18], [-1.51, 3.19, 13.5], [-1.51, 4.29, 14.88], [-3.03, 2.49, 15.19], [-0.0, 4.85, 15.57], [-1.52, 1.78, 17.03], [-1.52, 4.1, 17.16], [-3.03, 2.41, 17.5], [-4.33, 3.13, 31.6], [-1.31, 5.21, 27.8], [-4.33, 3.09, 23.98], [-1.98, 1.73, 20.14], [0.21, 3.13, 31.6], [-5.85, 5.21, 27.8], [0.24, 3.21, 24.05], [-5.43, 5.67, 20.14]], "largest_force_eV_per_A": 0.051}, "run_times": ["structure search with the learned potential PET-MAD and D3 (62 atoms): 128 s on 16 vCPUs (AMD EPYC).", "r²SCAN+rVV10 relaxation of a slab in our DFT code (62 atoms): 237 s on 16 vCPUs (AMD EPYC).", "r²SCAN+rVV10 single point of a slab in our DFT code, 2 runs (8 to 62 atoms): 27 to 274 s each on 16 vCPUs (Intel Xeon).", "r²SCAN+rVV10 relaxation of a slab in our DFT code, 2 runs (8 to 54 atoms): 9 to 31 s each on 16 vCPUs (AMD EPYC).", "r²SCAN+rVV10 single point of a slab in our DFT code (54 atoms): 23 s on 16 vCPUs (AMD EPYC)."]}